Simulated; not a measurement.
{"formula": "CdAl4Sb4S", "space_group": "R3m", "property": "point defect", "of": {"defect": "F on S's site"}, "method": {"name": "HSE06 supercell at one k-point, with the atoms held where r²SCAN+rVV10 left them after a search in PBEsol, and corrected for its size", "program": "VASP 6.6.1, with our DFT code for the band gap and the permittivities, and pydefect 0.10.1 for the correction"}, "notes": ["Charges from +1 to −3 were calculated, in a supercell of 70 atoms whose images lie 11.4 Å apart. There, at one mean-value k-point, away from Γ, VASP relaxed 20 defect structures with PBEsol, and then, with r²SCAN+rVV10, the best at each charge that the defect held. A relaxation stops, often at its first step in the second functional, once it is predicted to gain under 4 meV more in the first or 8 meV in the second, and that gain is counted. One that runs out of steps may have up to 50 meV left. The size correction (after Kumagai and Oba) uses a static permittivity of 11.3.", "Only the nearest neighbours are listed, so longer bonds may be left out.", "The remaining notes are on the crystal's structure and ground state.", "Without spin–orbit coupling, a narrow gap in r²SCAN+rVV10 of a compound of Sb, Te, Hg or Tl can be too wide as well as too narrow.", "With spin–orbit coupling a gap in r²SCAN+rVV10 is usually too narrow, so it needn't be nearer the real one than the gap without."], "structure": {"cell": {"a": 4.325, "c": 52.529}, "sites": [["Cd", "3a", 0, 0, 0], ["Al", "3a", 0, 0, 0.1961], ["Al", "3a", 0, 0, 0.3936], ["Al", "3a", 0, 0, 0.5973], ["Al", "3a", 0, 0, 0.7948], ["Sb", "3a", 0, 0, 0.1452], ["Sb", "3a", 0, 0, 0.5465], ["Sb", "3a", 0, 0, 0.744], ["Sb", "3a", 0, 0, 0.9475], ["S", "3a", 0, 0, 0.3504]], "relaxed_in": "r²SCAN+rVV10", "starting_structure": "a calculated one, made by putting other elements into a structure from the Materials Project or the Crystallography Open Database and relaxing it with the learned potential PET-OMat"}, "values": {"host_band_gap_eV": 1.34, "stable_charges": [1, -1], "transition_levels": [{"charges": "+1/-1", "above_valence_band_eV": 1.07, "below_conduction_band_eV": 0.28}]}, "ground_state": {"method": "r²SCAN+rVV10", "program": "our DFT code", "energy_above_hull_meV_per_atom": 16, "magnetic_order": "none"}, "notes_on_the_results": {"notes": ["VASP then ran HSE06 on four of the defect's structures and on the perfect cell, with the atoms held. Those are the states that were stable in r²SCAN or might become so, and the hybrid hasn't tested any other charge. The valence-band top is the perfect cell's highest level, moved by r²SCAN's step from its k-point to the true top, and the gap of 1.3 eV is HSE06's by our DFT code. These values leave out spin–orbit coupling, which narrows the ground state's gap by 0.20 eV.", "As the Fermi level rises through the gap, the defect's charge goes from +1 to −1. (+1/−1) lies 1.07 eV above the valence-band top and 0.28 eV below the conduction-band bottom. It takes more than one electron at once (negative U), and there the charge 0 lies 0.26 eV higher by a hydrogen-like estimate.", "Counting from the valence-band top, the study from r²SCAN+rVV10's energies, in the same gap, has (+1/−1) at 0.79 eV.", "At a charge of +1, it has 1 Al at 1.72 Å, where S had 1 Al at 2.27 Å and 3 Cd at 2.65 Å (of which 3 Cd are now 3.21 to 3.34 Å away), and lies 0.5 Å off the site. At a charge of −1, it has 1 Al at 1.77 Å and 1 Cd at 2.31 Å, where S had 1 Al at 2.27 Å and 3 Cd at 2.65 Å (of which 2 Cd are now 3.15 to 3.26 Å away), and lies 1.4 Å off the site, and 2 Cd atoms have moved 0.7 Å towards the defect's site."], "on_the_method": {"known_error": "Twenty donors' levels were 0.13 eV from measured ones on average, but the eight deeper than 0.1 eV were 0.3 off and the worst 1.2."}}, "run_times": {"this_property": ["Our DFT code, r²SCAN single point, 2 runs (10 atoms): 10 s (49 k-points) and 15 s (169 k-points) on 4 vCPUs (AMD EPYC).", "Our DFT code, r²SCAN single point with band energies, 2 runs (10 atoms, 49 k-points): 8 s (bands at 3 k-points) and 13 s (bands at 28 k-points) on 4 vCPUs (AMD EPYC).", "Our DFT code, HSE06 single point (10 atoms, 64 k-points): 55 s on 16 vCPUs (Intel Xeon).", "Our DFT code, r²SCAN single point with band energies (10 atoms, 100 k-points, bands at 4 k-points): 16 s on 4 vCPUs (Intel Xeon Platinum 8124M).", "Our DFT code, r²SCAN DFPT Γ-point phonons, permittivity and Born charges with their ground state (10 atoms, 100 k-points, 200-point k-mesh for the density and further k-points of its own for the field's response): 5.7 min on 4 vCPUs (Intel Xeon 6975P-C).", "pydefect, finite-size charge corrections, 24 runs: 1 to 5 s each on 4 vCPUs, summing to 68 s.", "Its runs, timed or not, include those on the perfect crystal, and the semilocal search for the defect's structures."]}}